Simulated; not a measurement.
{"formula": "NiScF6", "space_group": "R-3", "property": "band gap and magnetic moments under pressure", "method": {"name": "r²SCAN+U (U = 2.4 eV on Ni), from cells of slightly less and more volume with the shape and atoms relaxed, at 0 K", "program": "dft", "known_error": "In our tests of r²SCAN on nine mostly stiff crystals without moments, the gap's dE/d ln V was on average 1.0 eV from the measured one and its dE/dP 7 meV per GPa, though a soft crystal's error per GPa can be many times that, and those tests say nothing of a magnet's slopes."}, "notes": ["The remaining notes are on the crystal's structure and ground state.", "In our tests on five chlorides and bromides, the gap in r²SCAN with a U was up to 1.5 eV too narrow. We have tested no fluoride, whose gap may be several eV too narrow.", "r²SCAN+U can choose the wrong magnetic order, or give one to a crystal that really has none."], "caution": "Some of these results are doubtful; see the notes after them.", "values": {"gap_slope_with_pressure_meV_per_GPa": -27.6, "gap_slope_with_log_volume_eV": 0.52, "least_direct_gap_slope_with_log_volume_eV": 0.6, "log_moment_slope_with_log_volume": -0.01, "hydrostatic_bulk_modulus_GPa": 18.9}, "structure": {"cell": {"a": 5.159, "c": 13.523}, "sites": [["Ni", "3a", 0, 0, 0], ["Sc", "3b", 0, 0, 0.5], ["F", "18f", 0.06, 0.3454, 0.5861]], "relaxed_in": "r²SCAN+U (U = 2.4 eV on Ni)", "starting_structure": "a calculated one from the Open Quantum Materials Database"}, "ground_state": {"method": "r²SCAN+U", "program": "dft", "energy_above_hull_meV_per_atom": 31, "band_gap_eV": 1.83, "magnetic_order": "antiferromagnetic"}, "notes_on_the_results": {"notes": ["With 2% less and more volume (steps of 0.02 in ln V), and the shape and atoms relaxed, in the same magnetic order, the pressure changes by +0.44 and −0.32 GPa, which is a bulk modulus of 18.9 GPa. Each 1% of volume changes a by 0.53% and c by −0.07%.", "The r²SCAN+U gap changes by −10 meV when squeezed and by +11 meV when stretched, so dE/d ln V is 0.52 eV and dE/dP is −27.6 meV per GPa.", "The least direct gap changes by −12 meV when squeezed and by +13 meV when stretched, so its dE/d ln V is 0.60 eV and its dE/dP is −31.8 meV per GPa.", "The integral of the spin density's size, which is 0.38 μB per atom, changes by +0.01% when squeezed and by −0.02% when stretched, so d ln m/d ln V is −0.01.", "A slope of under 1 eV in the volume is within the method's error, so even its sign is unsure."]}, "run_times": {"this_property": ["r²SCAN+U relaxation in a fixed cell, 5 runs (16 atoms, 196 k-points, spin-polarised): from 13 s (1 step) to 33 s (4 steps) on 16 vCPUs (AMD EPYC), summing to 1.7 min.", "r²SCAN+U single point with band energies, 3 runs (16 atoms, 196 k-points, bands at 33 k-points, spin-polarised): 12 to 13 s each on 16 vCPUs (AMD EPYC), summing to 38 s.", "Together these used 38 vCPU-minutes."]}}